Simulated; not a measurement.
{"formula": "BaTe", "space_group": "Pm-3m", "property": "Seebeck coefficient against doping and temperature", "of": {"carriers": "electrons"}, "method": {"name": "Boltzmann equation at a constant relaxation time, on r²SCAN's bands with spin–orbit coupling and without rVV10", "program": "The DFT code and BoltzTraP2 26.3.1", "known_error": "In our only tests with gaps over 1 eV in r²SCAN, on three oxides and TiCoSb, whose gaps reach 2.2 eV, it fell short of all 14 measured coefficients, typically by a third."}, "notes": ["BoltzTraP2 interpolated the bands from 195 k-points that symmetry leaves distinct, and misses further points near the edges by about 1 meV.", "Each mass is that of one parabolic band with as many electrons and the same conductivity or Seebeck coefficient.", "While one sign of carrier conducts, the coefficient depends on how the relaxation time changes with energy, and not on its length. The second set of values has scattering in proportion to the density of states, which in doped crystals missed measurements by more, nearly always falling short, and sometimes had the wrong sign.", "Doping only moves the Fermi level in the static crystal's bands, which is crude at 10²¹ per cm³. Phonon drag and polarons are left out, and whether the crystal can be so doped or so heated isn't calculated.", "The remaining notes are on the crystal's structure and ground state.", "A real form can lie above another if it is made at high pressure or temperature. DFT can also misrank two forms, as r²SCAN puts rutile above anatase, and hcp Co above bcc.", "Without spin–orbit coupling, a narrow gap in r²SCAN+rVV10 of a compound of Sb, Te, Hg or Tl can be too wide as well as too narrow."], "caution": "Some of these results are doubtful; see the notes after them.", "values": {"net_doping_per_cm3": [1e+18, 1e+19, 1e+20, 1e+21], "seebeck_coefficient_microvolt_per_K": {"300 K": [-453, -259, -97, -36], "600 K": [-547, -350, -168, -68], "900 K": [-595, -412, -224, -98]}, "seebeck_coefficient_with_scattering_by_density_of_states_microvolt_per_K": {"300 K": [-400, -210, -62, -6], "600 K": [-490, -294, -116, -15], "900 K": [-535, -345, -158, -29]}, "conductivity_over_relaxation_time_1e18_per_ohm_m_s": {"300 K": [0.076, 0.76, 7.1, 55], "600 K": [0.071, 0.7, 6.7, 54], "900 K": [0.067, 0.65, 6.3, 53]}, "undoped_seebeck_coefficient_microvolt_per_K": {"600 K": 56, "900 K": 20}, "undoped_seebeck_coefficient_with_scattering_by_density_of_states_microvolt_per_K": {"600 K": -220, "900 K": -227}, "undoped_conductivity_over_relaxation_time_1e18_per_ohm_m_s": {"600 K": 0.00017, "900 K": 0.012}, "undoped_carriers_of_each_sign_per_cm3": {"600 K": 1200000000000000.0, "900 K": 9.3e+16}, "fermi_level_above_the_conduction_band_bottom_eV": {"300 K": [-0.07, -0.01, 0.1, 0.39], "600 K": [-0.2, -0.08, 0.07, 0.38], "900 K": [-0.35, -0.17, 0.03, 0.36]}, "conductivity_mass_in_electron_masses": {"300 K": [0.37, 0.37, 0.4, 0.51], "600 K": [0.4, 0.4, 0.42, 0.52], "900 K": [0.43, 0.43, 0.45, 0.53]}, "seebeck_mass_in_electron_masses": {"300 K": [0.73, 0.73, 0.74, 1.2], "600 K": [0.76, 0.76, 0.78, 1.2], "900 K": [0.82, 0.82, 0.85, 1.2]}, "highest_power_factor_over_relaxation_time_1e10_W_per_m_K2_s": {"300 K": 7.1, "600 K": 25, "900 K": 51}, "doping_at_that_power_factor_per_cm3": {"300 K": 1e+21, "600 K": 1e+21, "900 K": 1e+21}, "seebeck_coefficient_at_that_power_factor_microvolt_per_K": {"300 K": -36, "600 K": -68, "900 K": -98}, "with_a_coefficient_of_at_least_100_microvolt_per_K": {"highest_power_factor_over_relaxation_time_1e10_W_per_m_K2_s": {"300 K": 7.0, "600 K": 20, "900 K": 50}, "doping_at_that_power_factor_per_cm3": {"300 K": 5e+19, "600 K": 3e+20, "900 K": 9e+20}, "seebeck_coefficient_at_that_power_factor_microvolt_per_K": {"300 K": -138, "600 K": -102, "900 K": -101}}, "gap_of_these_bands_eV": 1.12}, "structure": {"cell": {"a": 4.211}, "sites": [["Ba", "1a", 0, 0, 0], ["Te", "1b", 0.5, 0.5, 0.5]], "relaxed_in": "r²SCAN+rVV10", "starting_structure": "a calculated one from the Materials Project"}, "ground_state": {"method": "r²SCAN+rVV10", "program": "dft", "energy_above_hull_meV_per_atom": 140, "magnetic_order": "none"}, "notes_on_the_results": {"notes": ["The undoped crystal's own electrons and holes change the coefficient by 10 μV/K or more up to 10¹⁸ per cm³ at 900 K, and the second set's often at heavier doping and lower temperature too. Those values hang on the gap, and on giving electrons and holes the same relaxation time. r²SCAN usually makes a gap too narrow. HSE06 gives these bands a gap of 1.42 eV.", "The bands have a gap of 1.12 eV, against a gap of 1.15 eV without spin–orbit coupling.", "Within 0.3 eV of their bottom, the conduction bands have minima at Γ (one valley, shared by 2 bands).", "The undoped values hang on the gap, and the coefficient above all on the assumption that electrons and holes have the same relaxation time. At 600 and 900 K the two sets disagree even in its sign, so the bands alone don't settle it. At 600 and 900 K they hold only for a perfect crystal, since a real one's defects can outnumber so few carriers. At 600 K the coefficient can be tens of μV/K off, since the sums count no state over 18 kT from the Fermi level. At 300 K the gap is too wide for the sums to give them.", "The highest power factor is sought among the dopings of 10¹⁷ to 10²¹ per cm³ that give the coefficient the carriers' own sign, and leave the Fermi level within 0.5 eV of the gap. At 300, 600 and 900 K it is still rising at one of those limits. At 300, 600 and 900 K its coefficient is under 100 μV/K in size, so the carriers' own conduction of heat would leave a poor thermoelectric.", "The remaining notes are on the crystal's structure and ground state.", "The crystal lies 140 meV per atom above another structure of this formula, a measured one (COD 9008602) in space group Fm-3m."]}, "run_times": {"this_property": ["r²SCAN single point, 2 runs (2 atoms): 5 s (128 k-points) and 6 s (500 k-points) on 4 vCPUs (AMD EPYC).", "r²SCAN single point with band energies, 2 runs (2 atoms, 128 k-points): 5 s (bands at 12 k-points) and 6 s (bands at 48 k-points) on 4 vCPUs (AMD EPYC).", "r²SCAN+SOC single point with band energies, 4 runs (2 atoms, 128 k-points): from 11 s (bands at 28 k-points) to 16 s (bands at 72 k-points) on 4 vCPUs (Intel Xeon), summing to 53 s.", "BoltzTraP2, band interpolation and Boltzmann transport (2 atoms, 5 bands, 195 irreducible k-points): 10 s on 4 vCPUs (AMD EPYC).", "BoltzTraP2, band interpolation and search for valleys (2 atoms, 5 bands, 195 irreducible k-points): 10 s on 4 vCPUs (AMD EPYC).", "Together these used 6.3 vCPU-minutes."]}}